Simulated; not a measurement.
{"formula": "Fe2HfGe", "space_group": "Fm-3m", "property": "refractive index and optical absorption", "method": {"name": "r²SCAN by independent particles, moved to HSE06's gap, without excitons, local fields, phonons or spin–orbit coupling", "program": "dft", "known_error": "We have no test on magnets, and in our tests on 54 other crystals with direct gaps over 1.2 eV, it missed the refractive index measured below the gap by 3% on average."}, "notes": ["Spin–orbit coupling, which is left out, narrows the band gap by an estimated 0.05 eV, and may move the onsets by as much.", "HSE06 can open a false gap in a magnetic chalcogenide, pnictide or intermetallic compound of V, Cr, Fe, Co or Ni that is really a metal, or make a real gap far too wide: in one of our tests three times the measured one.", "The onsets share the error of HSE06's gap. We have no test on such magnets, and in our tests on 44 magnetic insulators of 3d metals HSE06 missed the measured gap by 0.7 eV on average.", "The remaining notes are on the crystal's structure and ground state.", "r²SCAN puts the magnetic metals Cr, Fe and Co too low in energy beside many of their compounds, so one that has been made can seem unstable, most of all where that element is among its competing phases.", "In an intermetallic compound, boride, carbide or silicide of a transition metal, the gap in r²SCAN can be too wide as well as too narrow.", "r²SCAN can choose the wrong magnetic order, or give one to a crystal that really has none."], "caution": "Some of these results are doubtful; see the notes after them.", "structure": {"cell": {"a": 5.938}, "sites": [["Fe", "8c", 0.25, 0.25, 0.25], ["Hf", "4a", 0, 0, 0], ["Ge", "4b", 0.5, 0.5, 0.5]], "relaxed_in": "r²SCAN", "starting_structure": "a calculated one from the Alexandria database"}, "values": {"refractive_index_at_long_wavelengths": 4.37, "electronic_permittivity": 19.1, "refractive_index_at_589_nm": 5.45, "abbe_number": null, "onset_of_direct_absorption_at_1_per_μm_eV": 1.65, "onset_above_band_gap_eV": 0.91, "onset_of_direct_absorption_at_10_per_μm_eV": 2.17, "direct_absorption_at_589_nm_per_μm": 9.0, "efficiency_of_an_ideal_solar_cell_0.5_μm_thick_by_direct_absorption_percent": 9.6}, "ground_state": {"method": "r²SCAN", "program": "dft", "energy_above_hull_meV_per_atom": 275, "magnetic_order": "antiferromagnetic"}, "notes_on_the_results": {"notes": ["Every transition is moved up by 1.10 eV, which makes the least direct gap 1.65 eV, as in HSE06. The band gap in HSE06 is 0.74 eV, and without phonons nothing is absorbed between the two.", "The transition across r²SCAN's least direct gap, at Γ, is allowed: its Kane energy 2|p|²/m is 1.12 eV, as a mean over polarisations. Several states lie at each end, and the Kane energy is summed over those at one end.", "Up to 9 eV, the mean ε₂, smoothed by 0.1 eV, has peaks of 40 at 3.3 eV, 22 at 5.6 eV and 12 at 8.2 eV.", "Light of 589 nm lies above the direct gap, so the index there is the real part of a complex one, which we haven't tested and which can change fast with the wavelength. The index rises by 0.3703 from 656 to 486 nm, for an Abbe number of 12.0, which doesn't count, since the crystal absorbs at or near those wavelengths.", "Sunlight (AM1.5G) offers 58.1 mA/cm² above the band gap of 0.74 eV, of which a film 500 nm thick on a mirror, with no reflection at its front, absorbs 23.7 by direct transitions. With only the radiative loss of a perfect absorber with that gap, a film's efficiency would be 9.6%. With so indirect a gap a real film also absorbs with a phonon's help, as silicon does, and could be far more efficient. That is as uncertain as the absorption near the edge.", "The shift exceeds the gap that it corrects, so the strength of the absorption near the edge is uncertain. Where that absorption is strong, the index is uncertain too, even at long wavelengths. In a magnet one shift for all transitions is crude, and those within an ion's own shell, which colour many such crystals, are missing."]}, "run_times": {"this_property": ["HSE06 single point with band energies (4 atoms, 5×5×5 k-mesh, bands at 4 k-points, spin-polarised): 15 s on 16 vCPUs (AMD EPYC).", "r²SCAN single point with independent-particle optics (4 atoms, 9×9×9 k-mesh, 64 bands, k·p interpolation between the k-points, spin-polarised): 51 s on 4 vCPUs (AMD EPYC).", "r²SCAN single point with independent-particle optics (4 atoms, 9×9×9 k-mesh, 1 k-point for the optics, 21 empty bands, spin-polarised): 18 s on 4 vCPUs (AMD EPYC).", "Together these used 8.6 vCPU-minutes."]}}